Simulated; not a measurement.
{"formula": "BaSe", "space_group": "Pm-3m", "property": "band gap", "method": {"name": "HSE06, without phonons or spin–orbit coupling, but for the values that name the coupling", "program": "dft", "known_error": "In our tests on 150 semiconductors to which it gave 1 to 4 eV, HSE06 missed the measured gap by 0.3 eV on average, and was up to about 1 eV too narrow in ionic ones."}, "notes": ["The remaining notes are on the crystal's structure and ground state.", "A real form can lie above another if it is made at high pressure or temperature. DFT can also misrank two forms, as r²SCAN puts rutile above anatase, and hcp Co above bcc."], "values": {"band_gap_eV": 2.05, "gap_type": "indirect", "valence_top_at": "M", "conduction_bottom_at": "Γ", "least_direct_gap_eV": 2.25, "least_direct_gap_at": "Γ", "band_gap_with_spin_orbit_eV": 2.04}, "measured": ["Measured on BaSe (Fm-3m): band gap 3.7 eV.", "Measured on BaSe (phase not stated): band gap 3.42 eV (2 K, indirect, X-Γ).", "Measured on BaSe (NaCl type, Fm-3m): smallest direct gap 3.66 eV (single crystal, 2 K, direct gap at X point).", "Measured on BaSe (phase not stated): smallest direct gap 3.66 eV (2 K, at X)."], "structure": {"cell": {"a": 3.953}, "sites": [["Ba", "1a", 0, 0, 0], ["Se", "1b", 0.5, 0.5, 0.5]], "relaxed_in": "r²SCAN+rVV10", "starting_structure": "a calculated one from the Materials Project"}, "ground_state": {"method": "r²SCAN+rVV10", "program": "dft", "energy_above_hull_meV_per_atom": 154, "band_gap_eV": 1.6, "magnetic_order": "none"}, "notes_on_the_results": {"notes": ["The gap with spin–orbit coupling is HSE06's, less the 0.01 eV that the coupling takes from the gap in r²SCAN on this structure.", "The remaining notes are on the crystal's structure and ground state.", "The crystal lies 154 meV per atom above another structure of this formula, a measured one (COD 9008601) in space group Fm-3m."]}, "run_times": {"this_property": ["HSE06 single point (2 atoms, 128 k-points): 6 s on 16 vCPUs (AMD EPYC).", "r²SCAN single point, 2 runs (2 atoms): 3 s (128 k-points) and 4 s (686 k-points) on 4 vCPUs (AMD EPYC).", "r²SCAN single point with band energies, 2 runs (2 atoms, 128 k-points): 3 s (bands at 6 k-points) and 4 s (bands at 45 k-points) on 4 vCPUs (AMD EPYC).", "r²SCAN+SOC single point with band energies (2 atoms, 128 k-points, with a search for the band edges over many further k-points): 6 s on 4 vCPUs (AMD EPYC).", "Together these used 2.9 vCPU-minutes.", "Of these, the runs added for a study of the band edges with spin–orbit coupling (methods run: r²SCAN, r²SCAN+SOC) used 80 vCPU-seconds.", "A calculation may also rest on runs that weren't added for it."]}}